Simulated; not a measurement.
{"formula": "Hf6MnBi2", "space_group": "P-62m", "property": "relaxed structure and formation energy", "method": {"name": "r²SCAN", "program": "our DFT code", "known_error": "On magnetic metals in our tests, it missed measured formation enthalpies by 0.08 eV per atom and volumes by 2% on average. Its competing phases and elements may have used any of our builds. Put on one zero, their energies agreed within 0.13 meV per atom in nine of ten, but about one magnetic run in fifty ended in another state."}, "notes": ["A learned potential took the relaxation's first steps, and DFT finished it. No distortion of lower symmetry was looked for, except any that an order of spins or orbitals brings, so the crystal may be unstable against one.", "The values with spin–orbit coupling rest on a further run, with no atom moved and the spins started along c. All the others leave it out. In our tests on six compounds, our DFT code and VASP differed by 0.01 eV per atom on average in the coupling's effect on the formation energy.", "The hull is built from a list of measured and predicted phases of these elements, in the same method. Most of those were relaxed by a learned potential and then loosely by DFT, which in a few left the potential's cell as it was.", "In our tests the cohesive energies of 22 transition metals missed by 0.4 eV per atom on average, and a compound carries its elements' errors in proportion.", "Without spin–orbit coupling, which lowers free atoms of Tl, Pb, Bi and Po, the cohesive energy is too high.", "The states at the Fermi level are averaged over about 0.1 eV.", "A label such as Hf1 counts that element's sites, in the structure's order.", "Our list of phases has no other structure of this formula, so none was compared.", "r²SCAN can give a metal moments that are too large, or that the real one lacks, and can choose the wrong order."], "structure": {"cell": {"a": 7.775, "c": 3.743}, "sites": [["Hf", "3f", 0.3856, 0, 0], ["Hf", "3g", 0.7629, 0, 0.5], ["Mn", "1a", 0, 0, 0], ["Bi", "2d", "1/3", "2/3", 0.5]], "relaxed_in": "r²SCAN", "before_relaxation": {"source": "a calculated one from the Open Quantum Materials Database", "space_group": "P-62m", "cell": {"a": 7.868, "c": 3.646}, "sites": [["Hf", "3f", 0.3791, 0, 0], ["Hf", "3g", 0.7643, 0, 0.5], ["Mn", "1a", 0, 0, 0], ["Bi", "2d", "1/3", "2/3", 0.5]]}}, "values": {"formation_energy_eV_per_atom": -0.202, "energy_above_hull_meV_per_atom": 36, "cohesive_energy_eV_per_atom": 5.31, "band_gap_eV": 0.0, "states_at_fermi_level_per_eV_per_atom": 0.39, "unenhanced_sommerfeld_coefficient_mJ_per_K2_per_mol_of_atoms": 0.91, "density_g_per_cm3": 13.08, "volume_Å3_per_atom": 21.77, "magnetic_order": "antiferromagnetic", "kind_of_order_is_decided_in_this_method": true, "net_moment_μB_per_formula_unit": 0.0, "formation_energy_with_spin_orbit_eV_per_atom": -0.185, "band_gap_with_spin_orbit_eV": 0.0, "states_at_fermi_level_with_spin_orbit_per_eV_per_atom": 0.41, "dimensions_of_bonding": 3, "is_polar": false, "nearest_neighbours_Å": {"Hf–Mn": 2.63, "Hf–Bi": 3.04}, "neighbours": {"Hf1": "1 Mn at 3.00 Å, 4 Bi at 3.05 Å and 8 Hf (4 at 3.22, 2 at 3.48 and 2 at 3.74 Å)", "Hf2": "2 Mn at 2.63 Å (91° apart), 2 Bi at 3.04 Å and 10 Hf at 3.19 to 3.74 Å", "Mn": "9 Hf (6 at 2.63 and 3 at 3.00 Å) [tricapped trigonal prism]", "Bi": "9 Hf (3 at 3.04 and 6 at 3.05 Å)"}, "shortest_distances_of_other_pairs_Å": {"Mn–Mn": 3.74, "Bi–Bi": 3.74}, "lowest_mixture_of_other_formulas": [{"formula": "Hf4MnBi2", "space_group": "I4/mcm", "share_of_atoms": 0.778, "formation_energy_eV_per_atom": -0.307, "structure_is_by_analogy": true}, {"formula": "Hf", "share_of_atoms": 0.222}], "energy_above_that_mixture_meV_per_atom": 36}, "notes_on_the_results": {"notes": ["The formation energy is relative to hcp Hf, antiferromagnetic δ-Mn (lower in r²SCAN than its usual form) and rhombohedral Bi.", "The relaxed crystal is itself among the listed phases, one built by analogy with a form of Hf₆NiBi₂."]}, "run_times": {"relaxation_and_ground_state": ["The learned potential PET-OMat, first guess at the structure, which DFT may not use (9 atoms): 8 s on 4 vCPUs (AMD EPYC).", "Our DFT code, r²SCAN single point, 7 runs (9 atoms): from 21 s (63 k-points, spin-polarised) to 1.9 min (637 k-points, spin-polarised) on 4 vCPUs (Intel Xeon), summing to 6.2 min.", "Our DFT code, r²SCAN single point, 5 runs (18 atoms, spin-polarised): from 27 s (150 k-points, light settings) to 85 s (198 k-points, light settings) on 16 vCPUs, summing to 4.7 min.", "Our DFT code, r²SCAN relaxation, 2 runs (spin-polarised, 6 steps): 23 s (9 atoms, 250 k-points) and 63 s (18 atoms, 120 k-points) on 16 vCPUs (AMD EPYC).", "Our DFT code, r²SCAN single point with band energies (18 atoms, 240 k-points, bands at 128 k-points, spin-polarised): 1.9 min on 16 vCPUs (AMD EPYC).", "Our DFT code, r²SCAN single point with density of states (18 atoms, 64 k-points, 512-point k-mesh for the density of states, spin-polarised): 65 s on 16 vCPUs (AMD EPYC).", "Our DFT code, r²SCAN+SOC single point with density of states (18 atoms, 64 k-points, 512-point k-mesh for the density of states): 3.7 min on 16 vCPUs (AMD EPYC).", "Together these used 3.8 vCPU-hours."]}}